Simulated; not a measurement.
{"formula": "LaCoSi3", "space_group": "I4mm", "property": "phonon-limited electrical resistivity", "method": {"name": "Harmonic phonons and their coupling to the electrons by linear response in r²SCAN, without spin–orbit coupling, and then the Boltzmann equation, whose result our own script scales to the converged plasma energy", "program": "dft", "known_error": "In our tests it gave 0.35 to 1.6 times the measured resistivities of 37 compounds, and typically 0.85 times."}, "notes": ["The mesh of phonons stands for a supercell 12 Å wide. The electrons' smearing of 0.4 eV, with which the phonons were calculated, can hide a weak charge-density wave. For the sums over the Fermi surface, the phonons and their coupling were interpolated onto a much denser mesh.", "The resistivity that is given without an axis is the inverse of the conductivity's mean over directions, the mean free path is a mean too, and the plasma energy a root mean square.", "In our tests on 20 superconductors, λ in r²SCAN was typically 1.5 times the value inferred from experiment."], "caution": "Some of these results are doubtful; see the notes after them.", "structure": {"cell": {"a": 4.167, "c": 9.64}, "sites": [["La", "2a", 0, 0, 0], ["Co", "2a", 0, 0, 0.3429], ["Si", "2a", 0, 0, 0.5796], ["Si", "4b", 0, 0.5, 0.2435]], "relaxed_in": "r²SCAN", "starting_structure": "a calculated one from the Materials Project"}, "values": {"resistivity_300K_microohm_cm": 28, "resistivity_by_axis_300K_microohm_cm": {"a": 26, "c": 32}, "resistivity_rise_300K_percent_per_K": 0.4, "resistivity_77K_microohm_cm": 2.8, "resistivity_of_8nm_wire_along_best_of_three_axes_300K_microohm_cm": 44, "current_weighted_mean_free_path_300K_nm": 7.0, "drude_lifetime_300K_fs": 12, "electronic_thermal_conductivity_by_wiedemann_franz_300K_W_per_m_K": 26, "plasma_energy_eV": 3.8, "plasma_energy_by_axis_eV": {"a": 4.0, "c": 3.5}, "root_mean_square_fermi_speed_1e6_m_per_s": 0.5, "states_of_both_spins_at_fermi_level_per_eV_per_atom": 0.37, "electron_phonon_coupling_lambda": 0.39, "transport_electron_phonon_coupling": 0.39, "phonon_energy_below_which_half_of_the_transport_coupling_lies_meV": 25, "phonon_energy_below_which_half_of_the_resistivity_at_77K_lies_meV": 19}, "ground_state": {"method": "r²SCAN", "program": "dft", "energy_above_hull_meV_per_atom": 0, "magnetic_order": "none"}, "notes_on_the_results": {"notes": ["In μΩ cm, the resistivity is 1207 times the transport coupling, λ_tr, over the square of the plasma energy in eV, times 0.90 for how fully 300 K excites the phonons, and times 0.96 for the rest: the current favours the states that scatter least, and the bands change within kT of the Fermi level. The rise with temperature and the value at 77 K are by Ziman's formula, which at 77 K lay 10 to 80% above the full Boltzmann equation in our tests.", "The wire is a square one along a, the best of three directions at right angles, whose walls scatter every electron diffusely. Wires in other directions may differ: in our two tests on cubic metals, they gave up to 7% more in NiAl, and about twice as much in ReO₃.", "The mean free path isn't scaled to the converged plasma energy, and its convergence with the mesh for the Fermi surface wasn't checked. With an eighth of the points on the mesh for the Fermi surface, the resistivity comes out within 1%, and the wire's differs by under 1%. The full mesh's density of states is within 3% of the converged one. The phonons' own mesh wasn't refined. At q = (0.5, 0, 0.5) in the reciprocal axes of the cell that is given, where a distortion would double the primitive cell, the phonons are merely interpolated, so an instability there could be missed."]}, "run_times": {"this_property": ["r²SCAN single point, 2 runs (5 atoms): 3 s (128 k-points) and 9 s (1,125 k-points) on 4 vCPUs.", "r²SCAN relaxation (5 atoms, 512 k-points, 3 steps): 7 s on 4 vCPUs (Intel Xeon 6975P-C).", "r²SCAN DFPT electron–phonon coupling with its ground state, Boltzmann resistivity and Eliashberg equations (5 atoms, 432 k-points, 16-point q-mesh, 8,192-point fine k- and q-mesh): 74 min on 16 vCPUs (Intel Xeon).", "Together these used 20 vCPU-hours."]}}